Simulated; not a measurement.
{"material": "amorphous SiO₂/largely crystalline HfO₂ with an oxide layer of 50% Lu and 50% Nd", "family": "dipole layers between amorphous silica and largely crystalline hafnia", "design": {"dopant": "Lu", "codopant": "Nd", "share": 50}, "added_cations_1e14_per_cm2": {"Lu": 3.63, "Nd": 3.63}, "method": "Learned potentials made this structure. NEP89 quenched the two films, and PET-MAD relaxed them, and then, with every mass set to 25 u, melted the middle of the stack at 5000 K, held it at 3200 K for 4.5 ps, cooled it to 1400 K in 9 ps and then to 100 K, and relaxed it. r²SCAN in our DFT code at 500 eV (PAW, Γ point, dipole correction) then relaxed it for up to 12 steps, towards 0.12 eV/Å. Atoms tagged 0 stayed where the potentials put them, and those tagged 2 moved as one body. The undoped stacks' and crystalline oxides' values were calculated beforehand in our DFT code, with the same PAW files. A threshold shift is the vacuum step of a blank, which is the same stack with a layer of HfO₂, less this stack's. The learned potential is poor for open 4f shells, so it melted La in place of Nd, and only the DFT relaxation tells the two apart. There Nd is trivalent, with its 4f electrons held in the core, so their levels are left out of the gap.", "check_against_measurements": "This method missed its check: for six elements, differences between mean shifts were 0.32 V off, where 0.25 was allowed and predicting no change gives 0.44. That supports a large change's direction, and not its size. The other quantities are unchecked. No measured shift was compared for Lu. No measured shift was compared for Nd.", "limits": "There is no silicon channel, gate metal or fixed charge, and the layer was put at the interface by hand. The potentials have no explicit long-range electrostatics. PET-MAD's energies favour large dipoles more than r²SCAN's do, so it probably exaggerates differences between layers. The slab's free faces can set its gap. The melt's height is fixed by an assumed volume for each oxide, which the added thickness mostly repeats.", "note": "This is one small glass. Its step scatters from glass to glass by 0.6 to 1.2 V, depending on the layer, so only the mean of many is a prediction. A state's shares are as our DFT code divides it among the atoms, and another division would give other shares.", "caution": "Some of these results are doubtful; see the notes after them.", "zero_of_the_shifts": "The blank only adds HfO₂ to HfO₂, which should shift nothing, yet its vacuum step lies 0.26 ± 0.05 V from that of the stack with no layer, for an unknown cause. So the zero of these shifts is unsure by about that much, and those from the blank were mostly more negative than the measured ones.", "threshold_shift_of_all_cells_V": {"mean": -0.295, "standard_error": 0.064, "cells": 128, "mean_from_the_stack_with_no_layer": -0.03}, "r2SCAN": {"vacuum_step_hafnia_less_silica_eV": -0.905, "slab_gap_eV": 4.093, "highest_filled_state_shares": {"O": 0.95, "Si": 0.03, "Hf": 0.01, "Nd": 0.01, "Lu": 0.0}, "lowest_empty_state_shares": {"O": 0.4, "Si": 0.0, "Hf": 0.59, "Nd": 0.0, "Lu": 0.01}, "threshold_shift_V": -0.949, "largest_force_left_eV_per_angstrom": 0.119, "dopants": {"Lu": {"effective_coordination_number": 6.02, "oxygen_bond_angstrom": 2.221, "share_of_its_oxygens_on_Si": 0.24, "share_of_its_oxygens_on_Hf": 0.76}, "Nd": {"effective_coordination_number": 5.38, "oxygen_bond_angstrom": 2.386, "share_of_its_oxygens_on_Si": 0.5, "share_of_its_oxygens_on_Hf": 0.55}}, "Si_O_Si_bridges": 43, "oxygens_on_one_Si": 10, "O_O_bonds": 0}, "structure_from_the_learned_potentials": {"cell_angstrom": [10.5, 10.5, 29.0], "elements": "O O O O O O O O O O Si O O Si O Si O Si Si Si O O Si O Si Si O O O O O O O O O Si Si Si Si O O O O Si Si Si Si O O O O O O Si O Si Si Si O Si Si O O O Si O O O O O O O Hf O O Hf O O O Hf Hf O Hf O Hf Hf Hf Hf O Hf O O Hf O O O Hf Hf Hf O O O O O O O O O O O O Hf Hf O Hf Hf O O O Hf O O Hf O O O O O Hf O O O O O O Hf O O Hf O O O O Hf O O O O O Nd O O Lu O Lu O Lu Nd O O Nd O Nd Lu", "tags": "00000010100110011001011100111000000101111111001101010010101110101011111111121122221111221121212211222221111222121122121111112121212212212211222211111111111111111111", "positions_angstrom": [[5.554, 1.892, 6.135], [6.562, 4.452, 5.626], [10.26, 9.547, 7.572], [0.335, 1.472, 8.691], [4.855, 10.169, 7.499], [3.696, 0.195, 5.158], [10.088, 5.261, 10.289], [0.95, 10.071, 5.245], [5.875, 7.474, 14.322], [6.982, 8.707, 7.6], [5.445, 3.518, 6.429], [2.385, 10.246, 15.249], [4.569, 0.99, 11.44], [2.313, 3.588, 6.062], [0.058, 5.784, 7.838], [3.475, 7.404, 9.555], [1.886, 5.217, 12.22], [0.138, 5.9, 6.223], [1.889, 1.726, 8.294], [5.846, 5.856, 14.283], [4.656, 7.613, 8.404], [2.069, 6.614, 9.226], [9.278, 0.579, 13.927], [7.988, 3.872, 9.638], [2.177, 0.62, 5.618], [10.296, 10.442, 8.9], [4.088, 4.262, 10.938], [2.242, 10.473, 11.853], [7.73, 0.679, 14.421], [8.821, 9.131, 5.541], [3.919, 3.954, 5.971], [5.776, 3.847, 8.019], [0.394, 7.495, 5.873], [2.238, 0.575, 7.227], [6.264, 9.827, 5.359], [5.867, 10.482, 11.247], [7.304, 8.705, 5.986], [3.021, 1.283, 11.176], [0.842, 5.467, 9.25], [8.713, 4.359, 12.352], [8.872, 0.193, 9.628], [6.178, 5.58, 10.0], [3.004, 8.881, 10.018], [2.508, 4.096, 11.225], [7.601, 5.665, 6.069], [6.919, 4.729, 8.823], [8.708, 1.039, 11.014], [1.548, 7.439, 16.527], [7.612, 5.646, 7.691], [4.141, 6.833, 10.924], [9.173, 5.46, 5.622], [10.174, 1.834, 14.47], [2.057, 3.175, 7.61], [10.387, 9.056, 6.029], [0.54, 9.544, 10.03], [5.102, 0.3, 6.015], [5.081, 5.521, 11.179], [5.566, 8.991, 8.365], [1.719, 4.186, 9.812], [1.738, 9.17, 10.985], [9.088, 4.032, 10.844], [7.103, 7.134, 5.532], [5.561, 5.462, 12.692], [1.957, 2.213, 5.196], [1.487, 6.577, 13.031], [1.336, 4.87, 5.712], [5.809, 9.607, 9.855], [7.1, 1.052, 11.24], [2.396, 2.606, 11.877], [1.533, 7.963, 12.065], [2.802, 1.448, 9.589], [5.814, 9.492, 12.511], [3.806, 0.196, 16.505], [4.612, 2.089, 16.718], [8.321, 4.462, 19.875], [1.307, 7.249, 22.309], [8.518, 9.799, 19.633], [4.611, 5.259, 15.224], [8.307, 5.883, 23.785], [10.058, 4.584, 23.414], [4.81, 2.0, 22.312], [4.81, 5.88, 23.781], [10.028, 5.624, 19.637], [8.427, 1.798, 20.136], [2.795, 5.849, 16.012], [8.076, 8.209, 18.495], [6.556, 9.833, 23.411], [6.56, 4.587, 23.412], [9.896, 7.195, 18.251], [6.804, 0.51, 19.739], [6.556, 8.36, 22.019], [6.774, 1.613, 18.119], [1.306, 1.998, 22.313], [1.404, 6.998, 20.065], [1.306, 8.689, 23.834], [8.305, 0.631, 23.789], [5.007, 2.966, 18.51], [10.161, 0.53, 19.598], [10.055, 9.834, 23.412], [3.058, 3.11, 22.028], [10.058, 3.11, 22.026], [8.304, 8.69, 23.831], [4.811, 3.44, 23.838], [6.143, 9.315, 18.949], [3.236, 9.328, 18.336], [1.27, 4.543, 19.763], [4.894, 4.39, 20.109], [4.804, 0.631, 23.784], [10.058, 8.36, 22.022], [3.057, 8.361, 22.022], [5.014, 0.325, 14.833], [8.307, 7.248, 22.307], [3.121, 5.427, 19.745], [2.662, 6.88, 14.122], [4.806, 7.249, 22.307], [3.058, 4.584, 23.414], [9.907, 4.45, 17.94], [1.308, 5.879, 23.782], [8.223, 3.045, 16.171], [6.59, 5.524, 19.742], [7.962, 8.624, 16.528], [0.075, 9.596, 17.564], [1.362, 8.252, 18.448], [1.132, 9.687, 19.913], [8.308, 3.441, 23.839], [6.557, 6.837, 18.155], [10.055, 5.831, 21.826], [7.171, 5.022, 14.693], [8.308, 1.998, 22.314], [4.849, 1.507, 19.997], [1.307, 3.438, 23.842], [3.05, 0.582, 21.828], [4.877, 8.872, 16.411], [3.057, 5.833, 21.828], [10.053, 0.582, 21.829], [4.836, 7.955, 18.238], [4.807, 8.688, 23.835], [6.554, 0.582, 21.828], [8.376, 3.097, 18.193], [8.219, 6.983, 20.193], [1.304, 0.63, 23.786], [6.559, 5.832, 21.824], [6.56, 3.111, 22.025], [3.056, 9.836, 23.412], [9.351, 0.301, 12.32], [9.989, 9.817, 14.687], [1.516, 4.419, 16.039], [9.528, 2.441, 10.909], [2.247, 1.222, 17.581], [3.801, 9.036, 13.63], [4.736, 7.005, 20.144], [6.522, 4.17, 18.101], [1.259, 3.267, 18.018], [3.274, 3.943, 18.251], [6.613, 9.351, 15.016], [10.023, 1.742, 17.928], [2.807, 0.484, 19.699], [6.288, 2.58, 15.191], [0.096, 6.378, 13.799], [3.351, 6.514, 17.969], [9.981, 7.78, 15.68], [1.22, 1.83, 20.144], [9.486, 4.181, 14.475], [0.594, 0.616, 16.183]]}, "structure_after_r2SCAN": {"cell_angstrom": [10.5, 10.5, 29.0], "elements": "O O O O O O O O O O Si O O Si O Si O Si Si Si O O Si O Si Si O O O O O O O O O Si Si Si Si O O O O Si Si Si Si O O O O O O Si O Si Si Si O Si Si O O O Si O O O O O O O Hf O O Hf O O O Hf Hf O Hf O Hf Hf Hf Hf O Hf O O Hf O O O Hf Hf Hf O O O O O O O O O O O O Hf Hf O Hf Hf O O O Hf O O Hf O O O O O Hf O O O O O O Hf O O Hf O O O O Hf O O O O O Nd O O Lu O Lu O Lu Nd O O Nd O Nd Lu", "tags": "00000010100110011001011100111000000101111111001101010010101110101011111111121122221111221121212211222221111222121122121111112121212212212211222211111111111111111111", "positions_angstrom": [[5.554, 1.892, 6.135], [6.562, 4.452, 5.626], [10.26, 9.547, 7.572], [0.335, 1.472, 8.691], [4.855, 10.169, 7.499], [3.696, 0.195, 5.158], [10.093, 5.326, 10.272], [0.95, 10.071, 5.245], [6.033, 7.729, 14.137], [6.982, 8.707, 7.6], [5.445, 3.518, 6.429], [2.733, 10.731, 14.96], [4.644, 1.145, 11.311], [2.313, 3.588, 6.062], [0.058, 5.784, 7.838], [3.468, 7.442, 9.535], [1.854, 5.256, 12.211], [0.138, 5.9, 6.223], [1.889, 1.726, 8.294], [6.056, 6.121, 14.176], [4.656, 7.613, 8.404], [2.073, 6.639, 9.21], [9.567, 0.926, 13.656], [7.998, 3.886, 9.614], [2.177, 0.62, 5.618], [10.296, 10.442, 8.9], [4.098, 4.353, 10.967], [2.373, 10.51, 11.826], [8.043, 1.063, 14.195], [8.821, 9.131, 5.541], [3.919, 3.954, 5.971], [5.776, 3.847, 8.019], [0.394, 7.495, 5.873], [2.238, 0.575, 7.227], [6.264, 9.827, 5.359], [5.908, 10.615, 11.16], [7.304, 8.705, 5.986], [3.076, 1.352, 11.155], [0.853, 5.498, 9.248], [8.718, 4.379, 12.3], [8.839, 0.224, 9.523], [6.181, 5.616, 9.966], [3.005, 8.946, 9.895], [2.521, 4.148, 11.225], [7.601, 5.665, 6.069], [6.919, 4.729, 8.823], [8.741, 1.14, 10.865], [1.847, 7.755, 16.198], [7.612, 5.646, 7.691], [4.152, 6.915, 10.912], [9.173, 5.46, 5.622], [10.445, 2.232, 14.081], [2.057, 3.175, 7.61], [10.387, 9.056, 6.029], [0.545, 9.602, 10.06], [5.102, 0.3, 6.015], [5.106, 5.608, 11.164], [5.566, 8.991, 8.365], [1.728, 4.22, 9.812], [1.813, 9.253, 10.938], [9.113, 4.084, 10.798], [7.103, 7.134, 5.532], [5.668, 5.579, 12.646], [1.957, 2.213, 5.196], [1.64, 6.692, 12.959], [1.336, 4.87, 5.712], [5.833, 9.639, 9.838], [7.144, 1.18, 11.121], [2.438, 2.656, 11.87], [1.642, 8.029, 11.979], [2.804, 1.476, 9.577], [5.88, 9.699, 12.476], [4.141, 0.744, 16.195], [4.884, 2.674, 16.38], [8.606, 5.053, 19.596], [1.592, 7.867, 21.967], [8.796, 10.397, 19.195], [4.868, 5.553, 15.179], [8.592, 6.501, 23.443], [10.342, 5.202, 23.072], [5.095, 2.618, 21.97], [5.095, 6.498, 23.439], [10.307, 6.2, 19.314], [8.679, 2.377, 19.805], [3.038, 6.033, 15.918], [8.355, 8.762, 18.121], [6.84, 10.45, 23.069], [6.845, 5.205, 23.07], [10.168, 7.731, 17.904], [7.061, 1.077, 19.382], [6.841, 8.978, 21.677], [7.018, 2.185, 17.782], [1.591, 2.616, 21.971], [1.675, 7.588, 19.743], [1.591, 9.307, 23.492], [8.59, 1.249, 23.446], [5.273, 3.576, 18.123], [10.447, 1.083, 19.335], [10.34, 10.452, 23.07], [3.343, 3.728, 21.686], [10.342, 3.728, 21.684], [8.589, 9.308, 23.489], [5.096, 4.058, 23.496], [6.414, 9.903, 18.524], [3.58, 9.906, 17.993], [1.572, 5.126, 19.46], [5.132, 4.975, 19.732], [5.089, 1.249, 23.442], [10.342, 8.978, 21.68], [3.342, 8.979, 21.68], [5.434, 0.851, 14.658], [8.592, 7.866, 21.965], [3.387, 6.041, 19.438], [2.911, 6.957, 13.93], [5.091, 7.866, 21.965], [3.343, 5.202, 23.072], [10.195, 4.963, 17.67], [1.593, 6.497, 23.44], [8.586, 3.429, 15.941], [6.874, 6.097, 19.417], [8.225, 9.07, 16.151], [0.484, 10.007, 17.072], [1.731, 8.753, 18.052], [1.411, 10.244, 19.504], [8.593, 4.059, 23.496], [6.838, 7.374, 17.811], [10.34, 6.449, 21.484], [7.413, 5.343, 14.55], [8.592, 2.615, 21.972], [5.116, 2.116, 19.633], [1.592, 4.056, 23.499], [3.335, 1.2, 21.485], [5.028, 9.276, 15.972], [3.342, 6.451, 21.486], [10.338, 1.2, 21.486], [5.135, 8.49, 17.87], [5.092, 9.306, 23.493], [6.839, 1.2, 21.486], [8.664, 3.624, 17.919], [8.489, 7.586, 19.85], [1.589, 1.248, 23.444], [6.844, 6.45, 21.482], [6.845, 3.729, 21.682], [3.341, 10.453, 23.07], [9.472, 0.41, 12.114], [10.376, 10.233, 14.404], [1.669, 4.678, 15.721], [9.595, 2.517, 10.776], [2.578, 1.779, 17.273], [3.936, 9.09, 13.709], [5.048, 7.613, 19.813], [6.838, 4.722, 17.808], [1.523, 3.751, 17.784], [3.537, 4.666, 17.748], [6.848, 9.742, 14.606], [10.341, 2.218, 17.64], [3.104, 1.034, 19.348], [6.646, 2.937, 14.921], [0.244, 6.656, 13.751], [3.562, 7.171, 17.739], [10.282, 8.258, 15.441], [1.523, 2.415, 19.808], [9.749, 4.506, 14.301], [0.93, 1.134, 15.836]]}, "notes_on_the_results": {"known_limit": "Where our DFT code holds a lanthanide's 4f shell in the core, it uses pslibrary's PAW files with an added f projector. That projector was set by agreement with VASP, so a repeat in VASP isn't wholly independent. "}, "run_times": ["melt and quench of 2 cells with the learned potential PET-MAD, 64 runs (164 atoms): 2,451 to 6,297 s each on 4 vCPUs (AMD EPYC, Intel Xeon).", "r²SCAN relaxation in our DFT code, 128 runs (164 atoms): 128 to 1,250 s each on 16 vCPUs (AMD EPYC, Intel Xeon).", "HSE06 single point in our DFT code, 4 runs (164 atoms): 422 to 1,020 s each on 16 vCPUs (AMD EPYC, Intel Xeon)."]}